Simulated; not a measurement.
{"formula": "Rb3Ba2US6", "space_group": "C2/m", "property": "relaxed structure and formation energy", "method": {"name": "r²SCAN+rVV10", "program": "dft", "known_error": "On compounds of Pa to Cm in our tests, with or without rVV10, it missed over 50 measured formation enthalpies by 0.07 to 0.08 eV per atom and 147 volumes by 2.2% on average. Its competing phases and elements may have used any of our builds. Put on one zero, their energies agreed within 0.13 meV per atom in nine of ten, but about one magnetic run in fifty ended in another state."}, "notes": ["A learned potential took the relaxation's first steps, and DFT finished it. No distortion of lower symmetry was looked for, except any that an order of spins or orbitals brings, so the crystal may be unstable against one.", "The values with spin–orbit coupling rest on a further run, with no atom moved and the spins started along c. All the others leave it out. With Pa to Cm we haven't tested the coupling's effect on the formation energy against measurement, and it can differ much between functionals and between programs.", "The hull is built from a list of measured and predicted phases of these elements, in the same method. Most of those were relaxed by a learned potential and then loosely by DFT, which in a few left the potential's cell as it was.", "In our tests the cohesive energies of Th to Cm missed by up to 1 eV per atom.", "A label such as Rb1 counts that element's sites, in the structure's order.", "The formation energy is relative to bcc Rb, bcc Ba, α-U and orthorhombic S₈.", "Our list of phases has no other structure of this formula, so none was compared.", "A partly filled 5f shell has several states in r²SCAN, and a calculation can end in one that is up to 0.1 eV per atom above the lowest, with another gap and another ranking of the magnetic orders.", "The moments on uranium are the spins alone, without the orbital moment, which opposes the spin and is usually as large or larger. The real moments on uranium, and their order, may be quite different, or they may vanish.", "Uranium has no stable isotope, so this crystal is radioactive.", "With spin–orbit coupling a gap in r²SCAN+rVV10 is usually too narrow, so it needn't be nearer the real one than the gap without.", "r²SCAN+rVV10 can choose the wrong magnetic order, or give one to a crystal that really has none."], "caution": "Some of these results are doubtful; see the notes after them.", "values": {"formation_energy_eV_per_atom": -1.914, "energy_above_hull_meV_per_atom": 0, "cohesive_energy_eV_per_atom": 4.53, "band_gap_eV": 1.42, "gap_is_direct": true, "least_direct_gap_eV": 1.42, "density_g_per_cm3": 4.21, "volume_Å3_per_atom": 31.61, "magnetic_order": "ferromagnetic", "kind_of_order_is_decided_in_this_method": false, "net_moment_μB_per_formula_unit": 1.0, "formation_energy_with_spin_orbit_eV_per_atom": -1.923, "band_gap_with_spin_orbit_eV": 1.2, "dimensions_of_bonding": 3, "is_polar": false, "nearest_neighbours_Å": {"U–S": 2.66, "Ba–S": 3.13, "Rb–S": 3.27}, "neighbours": {"Rb1": "6 S (4 at 3.27 and 2 at 3.68 Å) [RbS₆ octahedron, uneven bonds, angles 71 to 109°]", "Rb2": "6 S (2 at 3.29, 2 at 3.31 and 2 at 3.61 Å) [RbS₆ octahedron, angles 70 to 102°]", "Ba": "6 S (2 at 3.13 and 4 at 3.14 Å) [BaS₆ octahedron, angles 73 to 99°]", "U": "6 S at 2.66 Å [US₆ octahedron]", "S1": "1 U at 2.66 Å, 2 Ba at 3.14 Å and 3 Rb (2 at 3.31 and 1 at 3.68 Å)", "S2": "1 U at 2.66 Å, 2 Ba at 3.13 and 3.14 Å and 3 Rb (1 at 3.27, 1 at 3.29 and 1 at 3.61 Å)"}, "lowest_mixture_of_other_formulas": [{"formula": "Rb3US4", "space_group": "P2/c", "share_of_atoms": 0.667, "formation_energy_eV_per_atom": -1.603, "structure_is_from": "Alexandria"}, {"formula": "BaS", "space_group": "Fm-3m", "share_of_atoms": 0.333, "formation_energy_eV_per_atom": -2.448, "structure_is_from": "the Materials Project"}], "energy_above_that_mixture_meV_per_atom": -29}, "structure": {"cell": {"a": 7.648, "b": 13.206, "c": 7.937, "beta": 108.85}, "sites": [["Rb", "2a", 0, 0, 0], ["Rb", "4g", 0, 0.328, 0], ["Ba", "4h", 0, 0.1662, 0.5], ["U", "2d", 0, 0.5, 0.5], ["S", "4i", 0.283, 0, 0.7022], ["S", "8j", 0.211, 0.3564, 0.7021]], "relaxed_in": "r²SCAN+rVV10", "before_relaxation": {"source": "a calculated one from the Alexandria database", "space_group": "C2/m", "cell": {"a": 7.724, "b": 13.36, "c": 8.072, "beta": 108.83}, "sites": [["Rb", "2a", 0, 0, 0], ["Rb", "4g", 0, 0.3322, 0], ["Ba", "4h", 0, 0.1666, 0.5], ["U", "2d", 0, 0.5, 0.5], ["S", "4i", 0.283, 0, 0.6978], ["S", "8j", 0.2093, 0.3575, 0.7001]]}}, "notes_on_the_results": {"notes": ["Another state ties with parallel spins, which are shown by convention.", "Through its 6 S, Ba shares edges with 3 Ba and 3 U. Through its 6 S, U shares edges with 6 Ba. That count leaves out Rb.", "The relaxed crystal is itself among the listed phases, one from Alexandria.", "The magnetic order is undecided, since the lowest states are too close to rank with confidence. The spins lie 7.6 Å or more apart and hardly couple, so they would be paramagnetic at all but the lowest temperatures.", "The band gap is direct, at the zone-boundary point k = (0, 0, 0.5). Both edges of the gap belong to the majority spin. The valence bands are as high at Γ, to within 0.01 eV. r²SCAN puts the filled 5f levels of uranium too high and the empty ones too low, so the real gap may be much wider than r²SCAN's. Here k is in the reciprocal axes of the conventional cell."]}, "run_times": {"relaxation_and_ground_state": ["The learned potential PET-OMat, first guess at the structure, which DFT may not use (12 atoms): 9 s on 4 vCPUs (AMD EPYC).", "r²SCAN+rVV10 single point, 8 runs (12 atoms): from 11 s (3×3×3 k-mesh, light settings) to 31 s (3×3×3 k-mesh, spin-polarised) on 4 vCPUs (Intel Xeon), summing to 2.7 min.", "r²SCAN+rVV10 single point, 8 runs (spin-polarised): from 8 s (24 atoms, 12 k-points, light settings) to 31 s (24 atoms, 64 k-points) on 16 vCPUs, summing to 1.8 min.", "r²SCAN+rVV10 relaxation (12 atoms, 3×3×3 k-mesh, spin-polarised, 5 steps): 63 s on 16 vCPUs (AMD EPYC).", "r²SCAN+rVV10 single point with band energies, 3 runs (12 atoms, spin-polarised): from 23 s (3×3×3 k-mesh, bands at 14 k-points) to 25 s (128 k-points, bands at 39 k-points) on 16 vCPUs, summing to 73 s.", "r²SCAN+rVV10+SOC single point with band energies, 2 runs (12 atoms, 3×3×3 k-mesh): 15 s (bands at 14 k-points) and 36 s (with a search for the band edges over many further k-points) on 16 vCPUs.", "Together these used 91 vCPU-minutes."]}}